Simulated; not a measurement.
{"formula": "Na2Pd2NpS4", "space_group": "C2/m", "property": "magnetic ground state among collinear orders", "method": {"name": "r²SCAN", "program": "dft", "known_error": "On compounds of Ce, Yb and the actinides in our tests, it told rightly whether a magnet has a net moment or is an antiferromagnet in 29 of 41, and gave moments to 30 of 43 that have no magnetic order."}, "notes": ["The moments are spins alone, and a site's is that within a sphere whose radius is about 0.4 of its atom's shortest bond.", "A label such as S1 counts that element's sites, in the structure's order.", "The values with spin–orbit coupling rest on a further run, with no atom moved and the spins started along c. All the others leave it out. A small change in an actinide's spin doesn't show that the coupling matters little.", "A partly filled 5f shell has several states in r²SCAN, and a calculation can end in one that is up to 0.1 eV per atom above the lowest, with another gap and another ranking of the magnetic orders. In our tests, r²SCAN's volumes for metals with moments on uranium, plutonium or americium ran from 6% too small to 15% too large.", "The moments on neptunium are the spins alone, without the orbital moment, which opposes the spin and is usually as large or larger. The real moments on neptunium, and their order, may be quite different, and in many such metals they vanish.", "The fillings of the 5f orbitals in these states weren't compared, so some of the difference between them may not be a coupling of the spins.", "DFT can miss strong correlation in the 5f bands of neptunium, so the real states at the Fermi level may be quite different.", "r²SCAN can give a metal moments that are too large, or that the real one lacks, and can choose the wrong order."], "caution": "Some of these results are doubtful; see the notes after them.", "structure": {"cell": {"a": 14.262, "b": 3.91, "c": 7.141, "beta": 112.36}, "sites": [["Na", "4i", 0.1301, 0, 0.5662], ["Pd", "4i", 0.3083, 0, 0.97], ["Np", "2a", 0, 0, 0], ["S", "4i", 0.1998, 0, 0.2189], ["S", "4i", 0.4838, 0, 0.2474]], "relaxed_in": "r²SCAN", "starting_structure": "a calculated one from the Alexandria database"}, "values": {"magnetic_order": "antiferromagnetic", "kind_of_order_is_decided_in_this_method": true, "net_moment_μB_per_formula_unit": 0.0, "site_moments_μB": {"Pd": [0.18, -0.18], "Np": [2.8, -2.8], "S1": [0.12, -0.12], "S2": [0.09, -0.09]}, "with_spin_orbit": {"sizes_of_spin_moments_μB": {"Np": 2.59}}, "without_it_on_the_same_k_points": {"sizes_of_spin_moments_μB": {"Np": 2.81}}, "list_of_orders": [{"order": "parallel spins", "energy_meV_per_magnetic_atom": 0}, {"order": "spins opposed in none of the Np–Np pairs at 3.90 Å, none at 7.16 Å and all at 7.42 Å", "energy_meV_per_magnetic_atom": 1.0}, {"order": "spins opposed in none of the Np–Np pairs at 3.90 Å, half at 7.16 Å and half at 7.42 Å", "energy_meV_per_magnetic_atom": 2.6}, {"order": "the ground state's order (spins opposed in none of the Np–Np pairs at 3.90 Å, all at 7.16 Å and none at 7.42 Å)", "energy_meV_per_magnetic_atom": 15.5}, {"order": "spins opposed in all of the Np–Np pairs at 3.90 Å, all at 7.16 Å and half at 7.42 Å", "energy_meV_per_magnetic_atom": 19.8}]}, "ground_state": {"method": "r²SCAN", "program": "dft", "energy_above_hull_meV_per_atom": 130}, "notes_on_the_results": {"notes": ["By their coarse meshes of k-points, the list's energies can be several meV off.", "Spins are parallel out to 3.91 Å, and opposed in all of the Np–Np pairs at 7.14 Å and in none at 7.39 Å. The spins form alternating (001) layers, 6.6 Å apart.", "This is the lowest state found from eight collinear starts. The list's distances and energies, per Np, are from rougher runs with fewer k-points, on the structure relaxed from parallel spins. With the two compared states relaxed and with the full k-points, this state lies 34 meV per Np below parallel spins. The list leaves out further states, from +20 up.", "This order ends lower than in the list, after a relaxation that shifts atoms by up to 0.05 Å."]}}